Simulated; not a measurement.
{"formula": "RbLiSnSb2", "space_group": "I-4m2", "property": "orbital make-up of the electronic states", "method": {"name": "r²SCAN+rVV10, with Löwdin's projections of the states", "program": "our DFT code", "known_error": "In our tests on 61 crystals, our DFT code and VASP agreed within 0.05 eV on a centre and 1 point on a share nine times in ten, but another choice of orbitals often changes a share by 10 to 60% of itself, and typically moves a centre by 0.1 eV, or by 0.3 for an early metal's d and 0.7 for a metal's p."}, "notes": ["Our DFT code projects the states on free atoms' orbitals, made orthogonal by Löwdin's method, and our own script averages over energy, so counts and shares are approximate.", "A shell's centre is the mean energy of the middle 80% of its filled states, over all its element's atoms, and its marks are the means around their 10% and 90% points. Its count includes its share of the bonds, so a formally empty shell has one too.", "Energies are from the Fermi level, and states are counted down to −17 eV. A shell may have gaps between its marks, so its centre is a mean and needn't be a level. Weight in a distant band can pull a mark far out, and the centre too.", "Densities of states are of both spins, and are converged to about 5%, except beside narrow peaks and in dips. Those at the Fermi level are averaged over about 0.1 eV, so beside a steep edge they take in its tail.", "The empty d shell of Rb isn't projected on, though those of Ca, Sr and Ba are. So the other atoms' figures take in part of that weight, and can read up to about a fifth higher than they would beside one of those three.", "The rest of the states lies in shells that aren't named, such as most elements' outer s, or in no orbital, as between the atoms. Most metals' empty p shells aren't projected on, so their neighbours' counts and shares take in part of that weight.", "These states are calculated without spin–orbit coupling, which would split Rb 4p, Sb 5p and Sn 5p."], "caution": "Some of these results are doubtful; see the notes after them.", "values": {"filled_shells": {"Rb 4p": {"electrons_per_atom": 6.0, "centre_eV": -11.98, "lower_mark_eV": -12.1, "upper_mark_eV": -11.9}, "Sn 5s": {"electrons_per_atom": 1.4, "centre_eV": -7.92, "lower_mark_eV": -10.6, "upper_mark_eV": -5.4}, "Sn 5p": {"electrons_per_atom": 2.6, "centre_eV": null, "lower_mark_eV": null, "upper_mark_eV": -1.9}, "Sb 5s": {"electrons_per_atom": 1.7, "centre_eV": -8.77, "lower_mark_eV": -10.4, "upper_mark_eV": -4.5}, "Sb 5p": {"electrons_per_atom": 3.9, "centre_eV": -1.95, "lower_mark_eV": -4.7, "upper_mark_eV": -0.4}}, "states_at_the_fermi_level_per_eV_per_atom": 0.017, "mean_states_per_eV_per_atom_in_ranges_from_the_fermi_level": {"−1.5 to 0 eV": 0.47, "−0.3 to 0 eV": 0.47, "0 to 0.3 eV": 0.006, "0 to 1.5 eV": 0.26}, "shares_at_the_fermi_level_percent": {"Sb 5p": 95, "the rest": 4}, "states_at_the_fermi_level_per_eV_per_atom_of_its_element": {"Sn 5s": 0.0, "Sn 5p": 0.0, "Sb 5s": 0.0, "Sb 5p": 0.04}}, "structure": {"cell": {"a": 4.522, "c": 15.362}, "sites": [["Rb", "2a", 0, 0, 0], ["Li", "2c", 0, 0.5, 0.25], ["Sn", "2d", 0, 0.5, 0.75], ["Sb", "4e", 0, 0, 0.3661]], "relaxed_in": "r²SCAN+rVV10", "starting_structure": "a calculated one from the Alexandria database"}, "ground_state": {"method": "r²SCAN+rVV10", "program": "our DFT code", "energy_above_hull_meV_per_atom": 0, "magnetic_order": "none"}, "notes_on_the_results": {"notes": ["Part of Sn 5p lies far down, among the s bands, which pull its lower mark down to −9.2 eV, and can pull its centre too, which comes out at −3.73 eV, so neither is given as a value.", "Averaged over about 0.1 eV, the curve that gives the ranges' means has 0.109 at its own Fermi level, so the figures at the Fermi level depend much on how the states are smeared and sampled.", "Within 1.5 eV of the Fermi level the density of states, per eV and atom and averaged over about 0.1 eV, is highest (0.68) at −1.35 eV. Within 1.5 eV of the Fermi level it is lowest (0.006) at +0.15 eV.", "The remaining notes are on the crystal's structure and ground state.", "The crystal's relaxation moved far from the starting structure.", "The ground state's bands, in r²SCAN+rVV10, touch or overlap only slightly, and that functional can close a real gap."]}, "run_times": {"this_property": ["Our DFT code, r²SCAN+rVV10 single point with density of states (5 atoms, 8×8×8 k-mesh, 15×15×15 k-mesh for the density of states): 33 s on 16 vCPUs (Intel Xeon)."]}}